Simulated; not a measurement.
{"formula": "CaMgTi2O6", "space_group": "C2/c", "property": "elastic stiffness", "method": {"name": "r²SCAN, from the stresses under strains of about 1% with the atoms relaxed, at 0 K", "program": "dft", "known_error": "In our tests of r²SCAN on semiconductors and insulators without moments, the bulk modulus was typically 6% from the measured one (167 crystals), and the shear modulus 4%, mostly too high (57)."}, "notes": ["The constants are the independent ones, in Voigt's notation, with x along a and y in the plane of a and b.", "The first three moduli are a polycrystal's, as Hill's means of Reuss's and Voigt's bounds, and they give the sound speeds and the Debye temperature. The hydrostatic bulk modulus is a single crystal's, in the limit of zero pressure. The minimum conductivity is Cahill's estimate of what vibrations alone would carry in the same solid fully disordered, at high temperature, and isn't the crystal's.", "An elastically stable crystal can still have unstable vibrations.", "The remaining notes are on the crystal's structure and ground state.", "In a wide-gap oxide of Ti, V, Nb, Ta, Mo or W, the gap in r²SCAN is typically 0 to 15% below the measured edge of absorption, by our tests."], "caution": "The crystal's structure or ground state is in some doubt; see the notes after the results.", "structure": {"cell": {"a": 10.336, "b": 8.922, "c": 5.662, "beta": 106.51}, "sites": [["Ca", "4e", 0, 0.1945, 0.25], ["Mg", "4e", 0, 0.5807, 0.25], ["Ti", "8f", 0.2135, 0.0995, 0.7732], ["O", "8f", 0.1047, 0.4009, 0.1301], ["O", "8f", 0.1356, 0.0235, 0.0054], ["O", "8f", 0.1399, 0.2727, 0.668]], "relaxed_in": "r²SCAN", "starting_structure": "a calculated one from the Open Quantum Materials Database"}, "values": {"bulk_modulus_GPa": 79.9, "shear_modulus_GPa": 33.7, "young_modulus_GPa": 88.6, "poisson_ratio": 0.32, "elastically_stable": true, "elastic_constants_GPa": {"C11": 161, "C12": 64.1, "C13": 68.1, "C22": 123, "C23": 49.2, "C33": 160, "C44": 40.9, "C55": 21.3, "C66": 41.3, "C15": 33.1, "C25": 14.4, "C35": 10.7, "C46": 7.7}, "density_g_per_cm3": 3.4, "hydrostatic_bulk_modulus_GPa": 70.1, "bulk_modulus_bounds_GPa": [70.1, 89.7], "shear_modulus_bounds_GPa": [29.1, 38.2], "universal_anisotropy_index": 1.8, "bulk_over_shear_modulus": 2.37, "young_moduli_along_x_y_z_GPa": [85.0, 93.9, 125], "linear_compressibilities_along_x_y_z_per_TPa": [5.52, 5.62, 3.11], "longitudinal_sound_speed_km_per_s": 6.06, "transverse_sound_speed_km_per_s": 3.15, "mean_sound_speed_km_per_s": 3.52, "debye_temperature_K": 452, "minimum_lattice_thermal_conductivity_W_per_m_K": 1.3}, "ground_state": {"method": "r²SCAN", "program": "dft", "energy_above_hull_meV_per_atom": 71, "magnetic_order": "none"}, "notes_on_the_results": {"notes": ["The remaining notes are on the crystal's structure and ground state.", "Started from a learned potential's guess instead, DFT relaxes the crystal into another form, with space group C2/c and 12.27 Å³ per atom, which is 8 meV per atom lower, and which the energy above the hull doesn't count."]}, "run_times": {"this_property": ["r²SCAN relaxation in a fixed cell for the elastic constants, 9 runs (20 atoms, 75 k-points): from 6 s to 31 s (both of those: 5 steps) on 16 vCPUs, summing to 2.2 min."]}}